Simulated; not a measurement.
{"formula": "LuRh3B", "space_group": "Pm-3m", "property": "relaxed structure and formation energy", "method": {"name": "r²SCAN", "program": "dft", "known_error": "On alloys and other crystals with few anions or none in our tests, it missed measured formation enthalpies by 0.05 eV per atom and volumes by 1.5% on average. Its competing phases and elements may have used one too. Put on one zero, their energies agreed within 0.13 meV per atom in nine of ten, but about one magnetic run in fifty ended in another state."}, "notes": ["A learned potential took the relaxation's first steps, and DFT finished it. No distortion of lower symmetry was looked for, except any that an order of spins or orbitals brings, so the crystal may be unstable against one.", "The hull is built from a list of measured and predicted phases of these elements, in the same method. Most of those were relaxed by a learned potential and then loosely by DFT, which in a few left the potential's cell as it was.", "In our tests the cohesive energies of 22 transition metals missed by 0.4 eV per atom on average, and a compound carries its elements' errors in proportion.", "The states at the Fermi level are averaged over about 0.1 eV.", "The formation energy is relative to hcp Lu (ferromagnetic in r²SCAN, unlike the real metal; the moments lower it by about 25 meV per atom), fcc Rh and α-rhombohedral B.", "Our list of phases has no other structure of this formula, so none was compared."], "caution": "Some of these results are doubtful; see the notes after them.", "values": {"formation_energy_eV_per_atom": -0.855, "energy_above_hull_meV_per_atom": 0, "cohesive_energy_eV_per_atom": 6.22, "band_gap_eV": 0.0, "states_at_fermi_level_per_eV_per_atom": 0.62, "unenhanced_sommerfeld_coefficient_mJ_per_K2_per_mol_of_atoms": 1.47, "density_g_per_cm3": 11.56, "volume_Å3_per_atom": 14.21, "magnetic_order": "ferromagnetic", "kind_of_order_is_decided_in_this_method": false, "net_moment_μB_per_formula_unit": 0.44, "dimensions_of_bonding": 3, "is_polar": false, "nearest_neighbours_Å": {"Rh–B": 2.07, "Lu–Rh": 2.93}, "neighbours": {"Lu": "12 Rh at 2.93 Å [cuboctahedron]", "Rh": "2 B at 2.07 Å (180° apart), 4 Lu at 2.93 Å and 8 Rh at 2.93 Å", "B": "6 Rh at 2.07 Å [BRh₆ octahedron]"}, "lowest_mixture_of_other_formulas": [{"formula": "Lu5Rh15B4", "space_group": "P4/mmm", "share_of_atoms": 0.8, "formation_energy_eV_per_atom": -0.812, "structure_is_from": "the Materials Project"}, {"formula": "LuRh3B2", "space_group": "P6/mmm", "share_of_atoms": 0.2, "formation_energy_eV_per_atom": -0.76, "structure_is_from": "the Materials Project"}], "energy_above_that_mixture_meV_per_atom": -53}, "measured": ["Measured at an unlisted temperature: a = 4.120 Å (Takei and Shishido, Journal of the Less Common Metals, 1984; COD 1511231). The relaxed volume is 1.6% larger.", "The measured hardness is 7.7 GPa, by microindentation, on an arc-melted sample (Shishido et al., 2006).", "Measured: volume 13.99 Å³/atom (diffraction)."], "structure": {"cell": {"a": 4.142}, "sites": [["Lu", "1a", 0, 0, 0], ["Rh", "3c", 0, 0.5, 0.5], ["B", "1b", 0.5, 0.5, 0.5]], "relaxed_in": "r²SCAN", "before_relaxation": {"source": "a measured one from the Crystallography Open Database", "space_group": "Pm-3m", "cell": {"a": 4.12}, "sites": [["Lu", "1a", 0, 0, 0], ["Rh", "3c", 0, 0.5, 0.5], ["B", "1b", 0.5, 0.5, 0.5]]}}, "notes_on_the_results": {"notes": ["The relaxed crystal is itself among the listed phases, one from the Materials Project, and the Materials Project or the COD lists a sample in its space group.", "The magnetic order is undecided, since the lowest states are too close to rank with confidence. DFT often gives a metal weak moments that the real one lacks, so this one's may not be real."]}, "run_times": {"relaxation_and_ground_state": ["r²SCAN single point, 13 runs: from 6 s (5 atoms, 128 k-points, spin-polarised) to 26 s (10 atoms, 432 k-points, spin-polarised, light settings) on 4 vCPUs, summing to 2.4 min.", "r²SCAN relaxation (5 atoms, 9×9×9 k-mesh, 4 steps): 8 s on 4 vCPUs (AMD EPYC).", "r²SCAN single point with band energies (5 atoms, 1,372 k-points, bands at 118 k-points, spin-polarised): 19 s on 4 vCPUs (Intel Xeon).", "Together these used 11 vCPU-minutes."]}}